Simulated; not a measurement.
{"formula": "Mo3Rh4", "space_group": "Immm", "property": "optical response and colour of a metal", "method": {"name": "r²SCAN", "program": "dft", "known_error": "In our tests on 21 metals, its reflectance near 633 nm missed the measured one by 4 percentage points in the median, but by 19 to 28 in copper, TiN and AuAl₂, and in an earlier test by 38 in VN."}, "notes": ["The spectrum is that of independent particles, without local fields or spin–orbit coupling. The free electrons' damping isn't calculated, but taken as 0.1 eV. The transitions between bands are smeared by 0.1 eV, and their lifetimes, which would smooth peaks and dips, are left out.", "A reflectance is a flat surface's at normal incidence, and the colour is that of its mirror reflection in daylight. They and ε are means over polarisations. The film is free-standing and has that mean ε, and the sunlight is AM1.5G. The sphere is far smaller than the wavelength, and a value for a range is a mean over photon energy.", "The lowest plasmon is taken as the first energy at which ε₁ rises through zero with an ε₂ under 2, or under 5 if that zero is sharp. The strongest peak of energy loss can lie far higher. Over 8 eV ε₁ often grazes zero, so the plasmon can be many eV wide, and another zero could have counted. Its energy hasn't been tested against measurement."], "structure": {"cell": {"a": 2.728, "b": 3.856, "c": 19.171}, "sites": [["Mo", "2a", 0, 0, 0], ["Mo", "4i", 0, 0, 0.1447], ["Rh", "4i", 0, 0, 0.2881], ["Rh", "4i", 0, 0, 0.43]], "relaxed_in": "r²SCAN", "starting_structure": "a calculated one from the Alexandria database"}, "values": {"unscreened_plasma_energy_of_free_electrons_eV": 6.25, "least_unscreened_plasma_energy_over_polarisations_eV": 4.21, "polarisation_of_plasmon_and_onset": "along a", "lowest_plasmon_eV": 10.07, "interband_onset_eV": null, "reflectance_percent": {"450 nm": 67, "550 nm": 67, "633 nm": 69, "650 nm": 69}, "permittivity_at_633_nm": {"ε1": -8.8, "ε2": 42}, "interband_ε2": {"0.5 eV": 103, "0.75 eV": 65, "1 eV": 63, "1.25 eV": 52, "1.5 eV": 54, "2 eV": 41, "3 eV": 30, "5 eV": 8.9}, "plasmonic_quality_−ε1/ε2_at_633_nm": 0.21, "colour_CIELAB": {"L*": 86, "a*": 0, "b*": 0, "C*": 0}, "sunlight_absorbed_by_an_opaque_piece_percent": 29, "daylight_through_a_10_nm_film_percent": 9, "width_of_hyperbolic_range_eV": 0.0, "absorption_of_a_small_sphere_in_water_um2_per_um3": {"400 to 700 nm": 7.1, "700 to 1350 nm": 2.6}, "mean_interband_ε2_from_800_to_2500_nm": 63}, "ground_state": {"method": "r²SCAN", "program": "dft", "energy_above_hull_meV_per_atom": 44, "magnetic_order": "none"}, "notes_on_the_results": {"notes": ["The free electrons' plasma energy is 6.25 eV (7.5 along a, 6.6 along b and 4.2 along c). The plasmon is given for light polarised along a, where the crystal conducts best. With the transitions between bands, the lowest plasmon lies at 10.07 eV, where that polarisation's ε₁ rises through zero and ε₂, with the free electrons' part, is 1.2.", "For light polarised along a, the ε₂ of the transitions between bands is already over 1 at 0.3 eV, the lowest energy that is looked at, so no onset is given. A clear window, in which it stays under 1 just above the plasmon, is looked for only where the plasmon lies under 5 eV.", "At 633 nm, depending on the polarisation, it reflects 71% along a, 65% along b and 69% along c, a contrast of 6 points.", "The absorption of a small sphere of it in water has no strong, clear peak between 0.5 and 5 eV, but rises to 38 μm² per μm³ by 5 eV. The sphere's plasmon needs ε₁ near −3.5 and a small ε₂.", "From 1.25 eV to 1.44 eV, ε₁ is negative for one polarisation and positive for another. But to count as hyperbolic it has to be larger in size than ε₂ in both, and no such range is 0.05 eV wide. Within that stretch it comes nearest at 1.32 eV, where ε is −11 + 57i along a, 2.3 + 50i along b and 0.87 + 59i along c."]}, "run_times": {"this_property": ["r²SCAN single point with independent-particle optics (7 atoms, 720 k-points, 180-point k-mesh for the optics, 125 bands, k·p interpolation between the k-points): 1.8 min on 4 vCPUs (AMD EPYC)."]}}